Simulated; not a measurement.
{"material": "amorphous SiO₂/largely crystalline HfO₂ with an oxide layer of Gd, at 10.9×10¹⁴ cations/cm²", "family": "thinner and thicker dipole layers between amorphous silica and largely crystalline hafnia", "design": {"dopant": "Gd", "codopant": null, "share": 50, "cations": 12}, "added_cations_1e14_per_cm2": {"Gd": 10.88}, "method": "Learned potentials made this structure. NEP89 quenched the two films, and PET-MAD relaxed them, and then, with every mass set to 25 u, melted the middle of the stack at 5000 K, held it at 3200 K for 4.5 ps, cooled it to 1400 K in 9 ps and then to 100 K, and relaxed it. r²SCAN in VASP at 420 eV (PAW, Γ point, dipole correction) then relaxed it for up to 12 steps, towards 0.12 eV/Å. Atoms tagged 0 stayed where the potentials put them, and those tagged 2 moved as one body. A threshold shift is the vacuum step of a blank, which is the same stack with a layer of HfO₂, less this stack's. The learned potential is poor for open 4f shells, so it melted Y in place of Gd, and only the DFT relaxation tells the two apart. There Gd is trivalent, with its 4f electrons held in the core, so their levels are left out of the gap. Our DFT code has no PAW file of Eu, Gd or Yb with 4f in the core, so VASP calculated these cells. The undoped ones are our DFT code's. The blank's layer has as many cations as this one. What HSE06 adds to the blank is taken from a blank with eight. No cell was tested for whether bonds still join the silica to the hafnia.", "check_against_measurements": "At this dose the method failed its check. With La, Al and Y, mean shifts from the blank were 0.37 V off, where predicting no shift gives 0.29, though the three came out in the measured order. From the stack with no layer, which wasn't the check's zero, they were 0.20 V off. The measured values were interpolated or scaled from other doses, and the other elements and quantities are unchecked at this one. Measured with Gd alone, in other stacks: about −0.35 V from a cap of unknown dose, though +0.11 V without the gate's silicon overlayer (Caraveo-Frescas et al., Applied Physics Letters, 2012).", "limits": "There is no silicon channel, gate metal or fixed charge, and the layer was put at the interface by hand. The potentials have no explicit long-range electrostatics. PET-MAD's energies favour large dipoles more than r²SCAN's do, so it probably exaggerates differences between layers. The slab's free faces can set its gap. The melt's height is fixed by an assumed volume for each oxide, which the added thickness mostly repeats.", "note": "This is one small glass. Its step scatters from glass to glass by 0.6 to 1.2 V, depending on the layer, so only the mean of many is a prediction. A state's shares are of its weight inside VASP's PAW spheres, and another division would give other shares.", "zero_of_the_shifts": "The blank only adds HfO₂ to HfO₂, which should shift nothing, yet its vacuum step lies 0.41 ± 0.05 V from that of the stack with no layer, for an unknown cause. So the zero of these shifts is unsure by about that much, and those from the blank were mostly more negative than the measured ones.", "threshold_shift_of_all_cells_V": {"mean": -0.701, "standard_error": 0.078, "cells": 128, "mean_from_the_stack_with_no_layer": -0.291}, "r2SCAN": {"vacuum_step_hafnia_less_silica_eV": -2.036, "slab_gap_eV": 3.461, "highest_filled_state_shares": {"Si": 0.0, "O": 0.92, "Hf": 0.01, "Gd": 0.08}, "lowest_empty_state_shares": {"Si": 0.0, "O": 0.15, "Hf": 0.85, "Gd": 0.0}, "threshold_shift_V": 0.184, "largest_force_left_eV_per_angstrom": 0.324, "dopants": {"Gd": {"effective_coordination_number": 5.45, "oxygen_bond_angstrom": 2.3, "share_of_its_oxygens_on_Si": 0.37, "share_of_its_oxygens_on_Hf": 0.58}}, "Si_O_Si_bridges": 42, "oxygens_on_one_Si": 12, "O_O_bonds": 0}, "structure_from_the_learned_potentials": {"cell_angstrom": [10.5, 10.5, 30.0], "elements": "Si O O O O O O Si O Si O O Si O Si Si O O O O O O O Si O Si Si Si O Si O O Si O Si O O O Si Si O O O O O O Si Si O O O O O O Si Si O O O O O Si Si O O O O Si O Si O Si Hf O O Hf O O Hf Hf Hf O O Hf O O Hf O O O O O O Hf Hf O O Hf O O O O O O O O Hf O O Hf O O Hf Hf O O Hf O O O O O O Hf O Hf O O O Hf O O O Hf Hf Hf Hf O O O O O Hf Hf O O Gd Gd O O O O O O Gd O Gd Gd Gd O O O O Gd O Gd Gd Gd O Gd O Gd O O", "tags": "111010101010111010011001010101100011111010010110000111001101001101000001211112221112221121212212111211121112221221221211222121111212212121212222111111111111111111111111111111", "positions_angstrom": [[5.61, 5.19, 10.959], [3.842, 1.573, 11.865], [2.423, 7.303, 11.484], [4.388, 4.452, 6.05], [2.404, 9.917, 11.473], [7.135, 4.186, 5.982], [10.243, 3.7, 11.445], [8.097, 5.47, 6.358], [9.286, 1.403, 10.812], [2.338, 1.19, 5.794], [6.585, 1.201, 9.795], [5.652, 2.505, 7.427], [5.105, 7.728, 9.616], [4.671, 6.257, 10.19], [10.222, 4.902, 12.524], [0.326, 8.301, 8.419], [8.233, 7.7, 11.904], [5.387, 7.601, 8.027], [7.51, 8.94, 6.961], [7.062, 10.172, 12.303], [8.224, 9.253, 14.696], [2.685, 3.723, 7.762], [7.8, 0.941, 7.551], [0.217, 2.267, 10.902], [9.202, 10.196, 5.405], [7.755, 2.077, 10.56], [0.176, 9.542, 5.737], [2.539, 8.595, 10.579], [9.549, 5.746, 5.657], [3.838, 2.897, 10.861], [10.235, 6.274, 11.675], [5.148, 8.707, 5.765], [6.307, 1.23, 8.199], [0.181, 9.492, 7.351], [2.503, 0.709, 12.368], [6.658, 7.589, 16.134], [9.731, 8.066, 9.669], [3.938, 8.773, 9.803], [7.448, 4.711, 9.029], [5.132, 10.328, 6.022], [5.406, 5.351, 12.542], [1.743, 5.409, 5.822], [5.978, 4.854, 8.264], [8.98, 4.653, 13.605], [0.517, 6.892, 7.629], [3.514, 2.084, 9.48], [6.676, 8.673, 14.909], [0.481, 6.482, 6.055], [0.49, 7.967, 5.269], [2.345, 2.781, 5.336], [3.814, 0.568, 5.476], [6.239, 8.314, 10.597], [1.583, 8.72, 9.29], [8.001, 3.255, 9.457], [2.765, 4.144, 6.192], [6.256, 7.944, 6.697], [7.343, 2.388, 12.086], [6.206, 8.004, 13.429], [8.501, 5.274, 7.933], [5.29, 3.608, 10.633], [6.557, 0.323, 5.359], [7.849, 10.387, 6.29], [6.904, 8.57, 12.048], [10.379, 8.857, 12.36], [1.267, 0.123, 5.164], [0.942, 2.37, 9.467], [5.297, 0.058, 7.647], [2.272, 2.344, 8.507], [1.971, 1.234, 7.378], [5.749, 4.013, 6.873], [7.004, 6.656, 6.078], [9.729, 7.797, 11.308], [10.0, 2.438, 24.4], [1.939, 0.618, 21.238], [10.25, 3.912, 20.311], [0.602, 5.846, 20.636], [10.251, 1.088, 19.979], [3.602, 4.187, 24.827], [2.16, 7.685, 23.305], [4.751, 5.935, 24.393], [3.214, 4.499, 19.304], [7.25, 0.693, 21.211], [10.039, 2.088, 14.826], [9.998, 5.937, 24.409], [6.0, 5.936, 22.808], [6.042, 0.685, 24.774], [1.091, 2.421, 20.678], [2.07, 4.289, 21.18], [8.851, 7.688, 24.836], [3.916, 4.406, 17.506], [8.854, 0.694, 24.835], [4.087, 8.733, 20.428], [8.852, 4.186, 24.83], [4.749, 9.433, 24.399], [0.67, 9.588, 20.619], [0.75, 9.43, 22.824], [9.301, 9.199, 19.975], [10.131, 4.134, 15.364], [1.482, 3.941, 16.1], [0.793, 4.189, 24.773], [3.251, 7.212, 17.045], [2.508, 1.108, 16.678], [2.465, 2.504, 19.189], [3.278, 9.434, 23.011], [6.856, 7.662, 20.958], [9.457, 6.337, 19.658], [2.075, 6.011, 15.94], [8.53, 2.438, 23.011], [0.794, 0.687, 24.774], [7.416, 7.687, 23.302], [9.068, 3.65, 17.015], [3.602, 7.685, 24.826], [10.001, 9.437, 24.411], [5.918, 5.814, 20.624], [8.529, 9.439, 23.024], [3.274, 5.936, 23.01], [8.418, 0.487, 19.362], [0.757, 2.436, 22.818], [7.259, 4.242, 21.13], [7.388, 2.363, 19.125], [0.748, 5.94, 22.822], [3.281, 2.434, 23.017], [6.043, 4.192, 24.774], [6.105, 2.442, 20.7], [3.603, 0.683, 24.83], [2.979, 7.947, 18.976], [2.095, 7.492, 14.574], [4.81, 3.951, 20.452], [10.486, 6.19, 15.801], [7.416, 0.688, 23.307], [1.546, 7.7, 21.06], [8.528, 5.938, 23.021], [6.042, 7.682, 24.77], [5.754, 9.584, 20.701], [7.413, 4.189, 23.302], [3.724, 0.922, 18.314], [4.749, 2.436, 24.406], [4.265, 6.29, 19.618], [6.003, 2.442, 22.823], [1.47, 9.285, 18.884], [0.792, 7.688, 24.783], [6.003, 9.432, 22.817], [2.164, 4.185, 23.301], [2.166, 0.684, 23.303], [6.858, 9.624, 19.029], [0.742, 9.65, 15.594], [8.581, 4.333, 19.044], [8.009, 7.76, 18.881], [0.994, 4.89, 13.546], [2.851, 4.003, 11.415], [7.236, 1.642, 14.571], [4.831, 2.756, 14.087], [6.838, 5.835, 18.784], [5.426, 9.752, 15.1], [6.662, 3.891, 13.713], [4.859, 0.945, 20.132], [3.027, 5.725, 12.754], [3.574, 3.027, 15.778], [5.389, 5.873, 16.673], [8.777, 0.66, 17.446], [7.152, 5.444, 10.446], [3.864, 9.519, 17.852], [3.691, 5.278, 14.984], [10.366, 8.074, 14.462], [2.989, 0.355, 13.869], [8.762, 0.736, 13.37], [5.394, 0.802, 13.471], [7.186, 2.209, 16.653], [1.767, 5.944, 18.997], [3.021, 9.384, 15.648], [1.109, 1.536, 12.075], [0.287, 0.982, 16.516], [6.509, 4.229, 15.882], [5.055, 1.832, 17.242]]}, "structure_after_r2SCAN": {"cell_angstrom": [10.5, 10.5, 30.0], "elements": "Si O O O O O O Si O Si O O Si O Si Si O O O O O O O Si O Si Si Si O Si O O Si O Si O O O Si Si O O O O O O Si Si O O O O O O Si Si O O O O O Si Si O O O O Si O Si O Si Hf O O Hf O O Hf Hf Hf O O Hf O O Hf O O O O O O Hf Hf O O Hf O O O O O O O O Hf O O Hf O O Hf Hf O O Hf O O O O O O Hf O Hf O O O Hf O O O Hf Hf Hf Hf O O O O O Hf Hf O O Gd Gd O O O O O O Gd O Gd Gd Gd O O O O Gd O Gd Gd Gd O Gd O Gd O O", "tags": "111010101010111010011001010101100011111010010110000111001101001101000001211112221112221121212212111211121112221221221211222121111212212121212222111111111111111111111111111111", "positions_angstrom": [[5.538, 5.348, 10.888], [3.743, 1.868, 11.872], [2.644, 7.867, 11.687], [4.388, 4.452, 6.05], [2.24, 10.396, 10.962], [7.135, 4.186, 5.982], [10.2, 3.911, 11.261], [8.097, 5.47, 6.358], [9.275, 1.52, 10.806], [2.338, 1.19, 5.794], [6.578, 1.202, 9.791], [5.652, 2.505, 7.427], [5.083, 7.826, 9.601], [4.543, 6.359, 10.107], [10.267, 5.077, 12.384], [0.326, 8.301, 8.419], [8.306, 7.706, 11.916], [5.387, 7.601, 8.027], [7.51, 8.94, 6.961], [7.129, 10.182, 12.232], [8.332, 9.526, 14.63], [2.685, 3.723, 7.762], [7.8, 0.941, 7.551], [0.18, 2.425, 10.852], [9.202, 10.196, 5.405], [7.728, 2.116, 10.523], [0.176, 9.542, 5.737], [2.61, 8.897, 10.48], [9.549, 5.746, 5.657], [3.773, 3.107, 10.787], [10.461, 6.52, 11.651], [5.148, 8.707, 5.765], [6.307, 1.23, 8.199], [0.181, 9.492, 7.351], [2.435, 0.894, 12.191], [6.853, 8.052, 16.233], [9.72, 8.207, 9.647], [4.047, 9.022, 9.75], [7.432, 4.752, 9.026], [5.132, 10.328, 6.022], [5.359, 5.578, 12.466], [1.743, 5.409, 5.822], [5.978, 4.854, 8.264], [9.004, 4.898, 13.437], [0.517, 6.892, 7.629], [3.531, 2.158, 9.473], [6.798, 9.002, 14.889], [0.481, 6.482, 6.055], [0.49, 7.967, 5.269], [2.345, 2.781, 5.336], [3.814, 0.568, 5.476], [6.21, 8.22, 10.693], [1.674, 8.533, 9.23], [7.963, 3.292, 9.437], [2.765, 4.144, 6.192], [6.256, 7.944, 6.697], [7.263, 2.449, 12.015], [6.367, 8.069, 13.547], [8.501, 5.274, 7.933], [5.262, 3.748, 10.633], [6.557, 0.323, 5.359], [7.849, 10.387, 6.29], [6.963, 8.575, 12.078], [10.33, 9.145, 12.259], [1.267, 0.123, 5.164], [0.931, 2.414, 9.435], [5.297, 0.058, 7.647], [2.272, 2.344, 8.507], [1.971, 1.234, 7.378], [5.749, 4.013, 6.873], [7.004, 6.656, 6.078], [9.769, 7.981, 11.277], [9.9, 2.95, 24.035], [1.838, 1.146, 20.901], [10.14, 4.423, 20.007], [0.487, 6.337, 20.223], [10.223, 1.584, 19.535], [3.502, 4.699, 24.462], [2.06, 8.198, 22.94], [4.651, 6.447, 24.028], [3.148, 4.942, 19.058], [7.183, 1.171, 20.891], [10.136, 2.32, 14.656], [9.898, 6.45, 24.043], [5.9, 6.448, 22.443], [5.942, 1.197, 24.409], [0.972, 2.925, 20.326], [1.964, 4.788, 20.834], [8.751, 8.201, 24.47], [3.798, 4.961, 17.248], [8.754, 1.206, 24.47], [4.008, 9.14, 20.292], [8.752, 4.698, 24.465], [4.649, 9.945, 24.033], [0.617, 10.1, 20.256], [0.65, 9.943, 22.458], [9.289, 9.674, 19.624], [10.183, 4.335, 15.18], [1.474, 4.195, 16.024], [0.693, 4.701, 24.408], [3.301, 7.65, 16.869], [2.529, 1.344, 16.432], [2.369, 2.979, 18.878], [3.178, 9.946, 22.646], [6.771, 8.139, 20.638], [9.404, 6.819, 19.203], [2.077, 6.243, 15.997], [8.429, 2.951, 22.646], [0.694, 1.2, 24.408], [7.315, 8.2, 22.936], [9.051, 3.838, 16.742], [3.502, 8.198, 24.46], [9.901, 9.949, 24.045], [5.862, 6.3, 20.302], [8.428, 9.952, 22.659], [3.174, 6.448, 22.644], [8.354, 0.925, 19.094], [0.657, 2.949, 22.452], [7.17, 4.721, 20.804], [7.327, 2.786, 18.841], [0.648, 6.453, 22.456], [3.181, 2.947, 22.651], [5.943, 4.705, 24.408], [6.02, 2.9, 20.358], [3.503, 1.196, 24.464], [2.983, 8.401, 18.782], [2.033, 7.676, 14.564], [4.757, 4.405, 20.113], [10.494, 6.371, 15.717], [7.316, 1.201, 22.942], [1.45, 8.195, 20.629], [8.427, 6.451, 22.655], [5.942, 8.194, 24.404], [5.67, 10.043, 20.383], [7.313, 4.701, 22.936], [3.566, 1.249, 18.17], [4.649, 2.948, 24.04], [4.117, 6.739, 19.467], [5.903, 2.954, 22.458], [1.588, 9.949, 18.577], [0.692, 8.2, 24.418], [5.903, 9.944, 22.451], [2.064, 4.698, 22.935], [2.066, 1.197, 22.937], [6.784, 10.12, 18.748], [0.677, 9.922, 15.459], [8.488, 4.778, 18.634], [7.909, 8.254, 18.37], [1.011, 4.942, 13.421], [2.788, 4.265, 11.223], [7.315, 1.816, 14.407], [4.913, 2.935, 14.034], [6.708, 6.287, 18.46], [5.529, 10.038, 14.98], [6.723, 4.122, 13.534], [4.75, 1.384, 19.941], [2.975, 5.995, 12.676], [3.568, 3.324, 15.646], [5.383, 6.281, 16.348], [8.652, 0.929, 17.185], [7.109, 5.537, 10.411], [4.013, 9.885, 17.748], [3.631, 5.59, 14.84], [10.383, 8.237, 14.372], [2.988, 0.284, 13.571], [8.916, 0.851, 13.285], [5.467, 1.0, 13.238], [7.049, 2.444, 16.435], [1.676, 6.365, 18.59], [2.984, 9.631, 15.507], [1.033, 1.772, 12.103], [0.264, 1.27, 16.45], [6.508, 4.564, 15.714], [4.905, 2.293, 17.231]]}, "run_times": ["melt and quench of 2 cells with the learned potential PET-MAD, 64 runs (174 atoms): 2,160 to 6,438 s each on 4 vCPUs (AMD EPYC, Intel Xeon).", "r²SCAN relaxation in VASP, 128 runs (174 atoms): 1,332 to 7,507 s each on 16 vCPUs (AMD EPYC, Intel Xeon).", "HSE06 single point in VASP, 4 runs (174 atoms): 1,498 to 1,744 s each on 16 vCPUs (AMD EPYC)."]}